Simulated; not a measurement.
{"formula": "Cr2AlC", "space_group": "P6_3/mmc", "property": "orbital make-up of the electronic states", "method": {"name": "r²SCAN, with Löwdin's projections of the states", "program": "our DFT code", "known_error": "In our tests on 61 crystals, our DFT code and VASP agreed within 0.05 eV on a centre and 1 point on a share nine times in ten, but another choice of orbitals often changes a share by 10 to 60% of itself, and typically moves a centre by 0.1 eV, or by 0.3 for an early metal's d and 0.7 for a metal's p."}, "notes": ["Our DFT code projects the states on free atoms' orbitals, made orthogonal by Löwdin's method, and our own script averages over energy, so counts and shares are approximate.", "A shell's centre is the mean energy of the middle 80% of its filled states, over all its element's atoms, and its marks are the means around their 10% and 90% points. Its count includes its share of the bonds, so a formally empty shell has one too.", "Energies are from the Fermi level, and states are counted down to −17 eV. A shell may have gaps between its marks, so its centre is a mean and needn't be a level. Weight in a distant band can pull a mark far out, and the centre too.", "Densities of states are of both spins, and are converged to about 5%, except beside narrow peaks and in dips. Those at the Fermi level are averaged over about 0.1 eV, so beside a steep edge they take in its tail.", "The rest of the states lies in shells that aren't named, such as most elements' outer s, or in no orbital, as between the atoms. Most metals' empty p shells aren't projected on, so their neighbours' counts and shares take in part of that weight.", "The remaining notes are on the crystal's structure and ground state.", "r²SCAN can give a metal moments that are too large, or that the real one lacks, and can choose the wrong order."], "caution": "The crystal's structure or ground state is in some doubt; see the notes after the results.", "values": {"filled_shells": {"Cr 3d": {"electrons_per_atom": 5.1, "centre_eV": -2.6, "lower_mark_eV": -6.3, "upper_mark_eV": -0.5}, "Al 3p": {"electrons_per_atom": 2.2, "centre_eV": -3.77, "lower_mark_eV": -7.7, "upper_mark_eV": -1.5}, "C 2p": {"electrons_per_atom": 3.2, "centre_eV": -4.96, "lower_mark_eV": -6.7, "upper_mark_eV": -2.9}}, "states_at_the_fermi_level_per_eV_per_atom": 0.43, "mean_states_per_eV_per_atom_in_ranges_from_the_fermi_level": {"−1.5 to 0 eV": 0.64, "−0.3 to 0 eV": 0.52, "0 to 0.3 eV": 0.41, "0 to 1.5 eV": 0.69}, "shares_at_the_fermi_level_percent": {"Cr 3d": 90, "C 2p": 5, "Al 3p": 3, "the rest": 2}, "states_at_the_fermi_level_per_eV_per_atom_of_its_element": {"Cr 3d": 0.78, "Al 3p": 0.06, "C 2p": 0.081}}, "structure": {"cell": {"a": 2.852, "c": 12.795}, "sites": [["Cr", "4f", "1/3", "2/3", 0.5857], ["Al", "2c", "1/3", "2/3", 0.25], ["C", "2a", 0, 0, 0]], "relaxed_in": "r²SCAN", "starting_structure": "a calculated one from the Materials Project"}, "ground_state": {"method": "r²SCAN", "program": "our DFT code", "energy_above_hull_meV_per_atom": 0, "magnetic_order": "antiferromagnetic"}, "notes_on_the_results": {"notes": ["Within 1.5 eV of the Fermi level the density of states, per eV and atom and averaged over about 0.1 eV, is highest (1.04) at +1.05 eV. Within 1.5 eV of the Fermi level it is lowest (0.36) at +0.30 eV.", "The remaining notes are on the crystal's structure and ground state.", "In its magnetic order, a distortion strains the crystal by up to 0.2% and shifts atoms by up to 0.04 Å, which is averaged out in the structure that is given."]}, "run_times": {"this_property": ["Our DFT code, r²SCAN single point with density of states (16 atoms, 252 k-points, 1,794-point k-mesh for the density of states, spin-polarised): 73 s on 16 vCPUs (AMD EPYC)."]}}